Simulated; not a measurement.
{"series": "The ions of Ti(SiH3)₄₋ₙClₙ, in the gas", "what_changes": "the number of SiH3 ligands that Cl replaces, n", "about": "These values are gathered from the members' own records, and the series may have further members that aren't given here. A pair of members is compared in the methods that have both. The methods disagree on it if two put it in opposite orders, each by more than any stated margin, and it's otherwise too close to tell if one is within that margin. Signs are counted likewise. A percentage is null where the mean size is within the margin. Agreement between methods doesn't show that they're right.", "quantities": [{"quantity": "the vertical ionisation energy, in eV", "methods_and_checks": ["Single points in PySCF, in a triple-zeta basis with diffuse functions (quadruple zeta for CCSD(T)), on ωB97X-D3(BJ) structures, with a shared spin–orbit shift and, unless the value is vertical, zero-point energy. A member may never have been made. The check that follows covers only the members that are marked as within it. On 24 measured vertical ionisation energies of transition metals' compounds (d⁰ and d¹⁰ halides and oxides, metallocenes and two carbonyls), ωB97M-V is off by a mean of 0.22 eV (2.3%), which passes the limit of 5% that was set beforehand, as do its trends."], "members": [{"member": "Ti(SiH3)4", "note": "In the reference determinant of CCSD(T), Ti(SiH3)4⁺ at the neutral's structure is a mixture of spins (⟨S²⟩ is 0.91, against 0.75 for a pure doublet), which makes CCSD(T) and B2GP-PLYP-D3(BJ) less sure.", "ωB97M-V": 8.8, "PBE0-D3(BJ)": 8.57, "r²SCAN-D4": 8.47, "B2GP-PLYP-D3(BJ)": 9.31, "CCSD(T)": 8.94}, {"member": "Ti(SiH3)Cl3", "ωB97M-V": 9.78, "PBE0-D3(BJ)": 9.53, "r²SCAN-D4": 9.38, "B2GP-PLYP-D3(BJ)": 9.6, "CCSD(T)": 9.72}, {"member": "TiCl4", "note": "It's within the check.", "ωB97M-V": 11.83, "PBE0-D3(BJ)": 11.47, "r²SCAN-D4": 11.17, "B2GP-PLYP-D3(BJ)": 11.67, "CCSD(T)": 11.81}], "agreement": {"margin": 0.05, "all methods": {"on_each_member's_sign": {"agree": 3, "disagree": 0}, "on_each_pair's_order": {"agree": 3, "disagree": 0}}, "PBE0-D3(BJ) against ωB97M-V": {"on_each_member's_sign": {"agree": 3, "disagree": 0}, "on_each_pair's_order": {"agree": 3, "disagree": 0}, "mean_difference": -0.28, "mean_absolute_difference_as_percent_of_the_mean_size": 2.8, "mean_absolute_difference_in_changes_between_members_as_percent_of_their_mean_size": 4.3}, "r²SCAN-D4 against ωB97M-V": {"on_each_member's_sign": {"agree": 3, "disagree": 0}, "on_each_pair's_order": {"agree": 3, "disagree": 0}, "mean_difference": -0.463, "mean_absolute_difference_as_percent_of_the_mean_size": 4.6, "mean_absolute_difference_in_changes_between_members_as_percent_of_their_mean_size": 10.9}, "B2GP-PLYP-D3(BJ) against ωB97M-V": {"on_each_member's_sign": {"agree": 3, "disagree": 0}, "on_each_pair's_order": {"agree": 3, "disagree": 0}, "mean_difference": 0.0567, "mean_absolute_difference_as_percent_of_the_mean_size": 2.8, "mean_absolute_difference_in_changes_between_members_as_percent_of_their_mean_size": 22.8}, "CCSD(T) against ωB97M-V": {"on_each_member's_sign": {"agree": 3, "disagree": 0}, "on_each_pair's_order": {"agree": 3, "disagree": 0}, "mean_difference": 0.02, "mean_absolute_difference_as_percent_of_the_mean_size": 0.7, "mean_absolute_difference_in_changes_between_members_as_percent_of_their_mean_size": 6.6}}}, {"quantity": "the adiabatic ionisation energy, in eV", "methods_and_checks": ["Single points in PySCF, in a triple-zeta basis with diffuse functions (quadruple zeta for CCSD(T)), on ωB97X-D3(BJ) structures, with a shared spin–orbit shift and, unless the value is vertical, zero-point energy. A member may never have been made. Each ion has the lowest form that any start reached. Other isomers weren't searched for, and may lie lower. The check that follows covers only the members that are marked as within it. On 23 measured adiabatic ionisation energies of transition metals' compounds (small oxides, carbonyls, Cp compounds and three monofluorides), ωB97M-V is off by a mean of 0.22 eV (2.9%), which passes the limit of 5% that was set beforehand, as do its trends."], "members": [{"member": "Ti(SiH3)4", "note": "Ti(SiH3)4⁺ has 1 stretched or broken Si–H bond (2.69 Å), 4 new Ti–H contacts at a bonding distance (1.91, 1.92, 1.98, 2.01 Å), 2 new Si–Si contacts at a bonding distance (2.31, 2.40 Å) and 1 new Si–H contact at a bonding distance (1.57 Å). So this value isn't comparable with an intact ion's. ωB97M-V is 0.44 eV from CCSD(T) for this value, so the main value is unsure.", "ωB97M-V": 5.0, "PBE0-D3(BJ)": 5.07, "r²SCAN-D4": 5.42, "B2GP-PLYP-D3(BJ)": 5.41, "CCSD(T)": 5.44}, {"member": "Ti(SiH3)Cl3", "note": "Ti(SiH3)Cl3⁺ has 1 new Ti–H contact at a bonding distance (2.01 Å) and 1 new Si–Cl contact at a bonding distance (2.11 Å). So this value isn't comparable with an intact ion's.", "ωB97M-V": 7.64, "PBE0-D3(BJ)": 7.75, "r²SCAN-D4": 7.98, "B2GP-PLYP-D3(BJ)": 7.91, "CCSD(T)": 7.97}, {"member": "TiCl4", "ωB97M-V": 11.32, "PBE0-D3(BJ)": 11.15, "r²SCAN-D4": 11.11, "B2GP-PLYP-D3(BJ)": 11.29, "CCSD(T)": 11.39}], "agreement": {"margin": 0.05, "all methods": {"on_each_member's_sign": {"agree": 3, "disagree": 0}, "on_each_pair's_order": {"agree": 3, "disagree": 0}}, "PBE0-D3(BJ) against ωB97M-V": {"on_each_member's_sign": {"agree": 3, "disagree": 0}, "on_each_pair's_order": {"agree": 3, "disagree": 0}, "mean_difference": 0.00333, "mean_absolute_difference_as_percent_of_the_mean_size": 1.5, "mean_absolute_difference_in_changes_between_members_as_percent_of_their_mean_size": 4.4}, "r²SCAN-D4 against ωB97M-V": {"on_each_member's_sign": {"agree": 3, "disagree": 0}, "on_each_pair's_order": {"agree": 3, "disagree": 0}, "mean_difference": 0.183, "mean_absolute_difference_as_percent_of_the_mean_size": 4.0, "mean_absolute_difference_in_changes_between_members_as_percent_of_their_mean_size": 10.0}, "B2GP-PLYP-D3(BJ) against ωB97M-V": {"on_each_member's_sign": {"agree": 3, "disagree": 0}, "on_each_pair's_order": {"agree": 3, "disagree": 0}, "mean_difference": 0.217, "mean_absolute_difference_as_percent_of_the_mean_size": 3.0, "mean_absolute_difference_in_changes_between_members_as_percent_of_their_mean_size": 7.0}, "CCSD(T) against ωB97M-V": {"on_each_member's_sign": {"agree": 3, "disagree": 0}, "on_each_pair's_order": {"agree": 3, "disagree": 0}, "mean_difference": 0.28, "mean_absolute_difference_as_percent_of_the_mean_size": 3.5, "mean_absolute_difference_in_changes_between_members_as_percent_of_their_mean_size": 5.9}}}, {"quantity": "the adiabatic electron affinity, in eV", "methods_and_checks": ["Single points in PySCF, in a triple-zeta basis with diffuse functions (quadruple zeta for CCSD(T)), on ωB97X-D3(BJ) structures, with a shared spin–orbit shift and, unless the value is vertical, zero-point energy. A member may never have been made. Each ion has the lowest form that any start reached. Other isomers weren't searched for, and may lie lower. The check that follows covers only the members that are marked as within it. On 36 measured adiabatic electron affinities of transition metals' compounds (mostly oxides and carbonyls, with only two halides), ωB97M-V is off by a mean of 0.20 eV (9.8%), which passes the limit of 12% that was set beforehand, as do its trends."], "members": [{"member": "Ti(SiH3)4", "ωB97M-V": 3.17, "PBE0-D3(BJ)": 3.03, "r²SCAN-D4": 2.8, "B2GP-PLYP-D3(BJ)": 2.71, "CCSD(T)": 2.93}, {"member": "Ti(SiH3)Cl3", "ωB97M-V": 2.83, "PBE0-D3(BJ)": 2.69, "r²SCAN-D4": 2.43, "B2GP-PLYP-D3(BJ)": 2.48, "CCSD(T)": 2.55}, {"member": "TiCl4", "note": "ωB97M-V is 0.38 eV from CCSD(T) for this value, so the main value is unsure. CCSD(T) is unsure, since its triples move it by 0.69 eV for this value.", "ωB97M-V": 3.11, "PBE0-D3(BJ)": 2.84, "r²SCAN-D4": 2.45, "B2GP-PLYP-D3(BJ)": 2.64, "CCSD(T)": 2.73}], "agreement": {"margin": 0.05, "all methods": {"on_each_member's_sign": {"agree": 3, "disagree": 0}, "on_each_pair's_order": {"agree": 2, "disagree": 0, "too_close_to_tell": 1}}, "PBE0-D3(BJ) against ωB97M-V": {"on_each_member's_sign": {"agree": 3, "disagree": 0}, "on_each_pair's_order": {"agree": 3, "disagree": 0}, "mean_difference": -0.183, "mean_absolute_difference_as_percent_of_the_mean_size": 6.0, "mean_absolute_difference_in_changes_between_members_as_percent_of_their_mean_size": 38.2}, "r²SCAN-D4 against ωB97M-V": {"on_each_member's_sign": {"agree": 3, "disagree": 0}, "on_each_pair's_order": {"agree": 2, "disagree": 0, "too_close_to_tell": 1}, "mean_difference": -0.477, "mean_absolute_difference_as_percent_of_the_mean_size": 15.7, "mean_absolute_difference_in_changes_between_members_as_percent_of_their_mean_size": 85.3}, "B2GP-PLYP-D3(BJ) against ωB97M-V": {"on_each_member's_sign": {"agree": 3, "disagree": 0}, "on_each_pair's_order": {"agree": 3, "disagree": 0}, "mean_difference": -0.427, "mean_absolute_difference_as_percent_of_the_mean_size": 14.1, "mean_absolute_difference_in_changes_between_members_as_percent_of_their_mean_size": 35.3}, "CCSD(T) against ωB97M-V": {"on_each_member's_sign": {"agree": 3, "disagree": 0}, "on_each_pair's_order": {"agree": 3, "disagree": 0}, "mean_difference": -0.3, "mean_absolute_difference_as_percent_of_the_mean_size": 9.9, "mean_absolute_difference_in_changes_between_members_as_percent_of_their_mean_size": 41.2}}}, {"quantity": "the peak of the total cross section for ionisation by electrons, in Å²", "methods_and_checks": ["The binary-encounter-Bethe (BEB) model, on PySCF's Hartree–Fock orbitals with its threshold moved to DFT's ionisation energy, or on G₀W₀'s levels from ωB97X-D3(BJ). Both have core potentials beyond Ne. On 1 measured peak cross section of a transition metal's compound, BEB on Hartree–Fock's levels is off by 0.30 Å² (2.0%), but that is too few to judge."], "members": [{"member": "Ti(SiH3)4", "BEB on Hartree–Fock's levels": 22.5, "BEB on G₀W₀'s levels": 23.9}, {"member": "Ti(SiH3)Cl3", "BEB on Hartree–Fock's levels": 16.1, "BEB on G₀W₀'s levels": 18.2}, {"member": "TiCl4", "BEB on Hartree–Fock's levels": 14.7, "BEB on G₀W₀'s levels": 16.5}], "agreement": {"BEB on G₀W₀'s levels against BEB on Hartree–Fock's levels": {"on_each_member's_sign": {"agree": 3, "disagree": 0}, "on_each_pair's_order": {"agree": 3, "disagree": 0}, "mean_difference": 1.77, "mean_absolute_difference_as_percent_of_the_mean_size": 9.9, "mean_absolute_difference_in_changes_between_members_as_percent_of_their_mean_size": 9.0}}}, {"quantity": "the mean static electronic polarisability, in Å³", "methods_and_checks": ["ωB97M-V without its VV10 term, in PySCF, with all electrons in x2c-TZVPPall and diffuse functions. The polarisability is the electronic part alone, from the dipole in small static fields. The check that follows covers only the members that are marked as within it. On 16 measured polarisabilities (of hydrides, halides, three metallocenes and OsO4), ωB97M-V is off by a mean of 0.31 Å³ (3.6%), which passes the limit of 6% that was set beforehand, as do its trends."], "members": [{"member": "Ti(SiH3)4", "ωB97M-V": 28.0}, {"member": "Ti(SiH3)Cl3", "ωB97M-V": 16.6}, {"member": "TiCl4", "ωB97M-V": 13.9}]}]}